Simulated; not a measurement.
{"formula": "NaErP4O12", "space_group": "P2_1/c", "property": "band gap", "method": {"name": "HSE06, without phonons or spin–orbit coupling", "program": "our DFT code"}, "notes": ["Real 4f levels can lie within the gap, and absorb light below it.", "Coordinates of k are in the reciprocal axes of the conventional cell.", "The remaining notes are on the crystal's structure and ground state.", "Er is calculated as trivalent, with its 4f electrons held in the core, so their moment and levels are left out. Its PAW file is pslibrary's, regenerated with an added f projector that was set by agreement with VASP."], "structure": {"cell": {"a": 7.144, "b": 12.98, "c": 11.925, "beta": 126.06}, "sites": [["Na", "4e", 0.0607, 0.2233, 0.0613], ["Er", "4e", 0.4636, 0.2193, 0.9767], ["P", "4e", 0.0053, 0.6037, 0.2557], ["P", "4e", 0.1111, 0.6155, 0.7367], ["P", "4e", 0.3461, 0.629, 0.1974], ["P", "4e", 0.4347, 0.0919, 0.7025], ["O", "4e", 0.0735, 0.5124, 0.7918], ["O", "4e", 0.0935, 0.6281, 0.1632], ["O", "4e", 0.1028, 0.1499, 0.8973], ["O", "4e", 0.1938, 0.6115, 0.4075], ["O", "4e", 0.2064, 0.1676, 0.2979], ["O", "4e", 0.2233, 0.689, 0.8545], ["O", "4e", 0.2892, 0.5811, 0.7039], ["O", "4e", 0.3351, 0.7124, 0.1079], ["O", "4e", 0.3483, 0.164, 0.5844], ["O", "4e", 0.354, 0.5211, 0.1359], ["O", "4e", 0.367, 0.1118, 0.7973], ["O", "4e", 0.476, 0.1326, 0.15]], "relaxed_in": "r²SCAN", "starting_structure": "a calculated one from the Materials Project"}, "values": {"band_gap_eV": 7.69, "gap_type": "direct", "valence_top_at": "Γ", "conduction_bottom_at": "Γ", "least_direct_gap_eV": 7.69}, "ground_state": {"method": "r²SCAN", "program": "our DFT code", "energy_above_hull_meV_per_atom": 0, "band_gap_eV": 6.51, "magnetic_order_without_4f_moments": "none"}, "notes_on_the_results": {"notes": ["The valence bands are as high at a point near k = (0.25, 0, −0.25), to within 0.01 eV."], "on_the_method": {"known_error": "In our tests on 19 crystals other than halides to which it gave over 6 eV, HSE06 missed the measured gap, mostly an edge of absorption, by 0.65 eV on average, and was usually too narrow."}}, "run_times": {"this_property": ["Our DFT code, HSE06 single point with band energies (72 atoms, 8 k-points, bands at 5 k-points): 9.6 min on 32 vCPUs (AMD EPYC)."]}}